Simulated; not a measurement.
{"formula": "ScZrAu2Zn2", "space_group": "P-3m1", "property": "Mössbauer parameters", "of": {"nucleus": "197Au"}, "method": {"name": "r²SCAN", "program": "dft", "known_error": "Those of linear gold(I) were 11 to 38% too small, and those of square-planar gold(III) up to 1.9 mm/s off, most of all where the measured one is near zero. These runs use the DFT code's usual PAW data, as the ground state did."}, "notes": ["The hyperfine field rests on the calculated magnetic order, leaves out its orbital and dipolar parts, which can be as large, and isn't given as a value. It has hardly been tested at this nucleus, and may be several times off.", "Spin–orbit coupling is left out, which can move the gradients at and beside Au. In our tests it moved some heavy elements' by next to nothing, and Bi's in Bi₂Se₃ by over half.", "The gradients are those of the magnetic state, whose order, uneven filling of the orbitals or slight distortion can give a site a gradient or an asymmetry that the structure's symmetry forbids.", "The line was fitted to shifts from −1.47 to +2.45 mm/s, so one outside that range may be further off."], "caution": "The crystal's structure or ground state is in some doubt; see the notes after the results.", "values": {"sites": {"Au": {"isomer_shift_mm_per_s": null, "quadrupole_splitting_mm_per_s": 4.01, "Vzz_1e21_V_per_m2": 37.8, "asymmetry": 0, "Vzz_axis": "along c", "contact_hyperfine_field_T": null}}}, "structure": {"cell": {"a": 4.499, "c": 6.066}, "sites": [["Sc", "1a", 0, 0, 0], ["Zr", "1b", 0, 0, 0.5], ["Au", "2d", "1/3", "2/3", 0.2529], ["Zn", "2d", "1/3", "2/3", 0.7489]], "relaxed_in": "r²SCAN", "starting_structure": "a calculated one from the Alexandria database"}, "ground_state": {"method": "r²SCAN", "program": "dft", "energy_above_hull_meV_per_atom": 38, "magnetic_order": "ferromagnetic", "kind_of_order_is_decided_in_this_method": false}, "notes_on_the_results": {"notes": ["The parameters are for atoms at rest. Velocities are for the γ ray of 77.3 keV. The splitting has the sign of eQVzz, for the ground level's tabulated quadrupole moment Q of +547 mb (Stone, IAEA, INDC(NDS)-0833, 2021).", "At Au the isomer shift comes out as +4.85 mm/s.", "At Au the calculation gives a contact hyperfine field of −17.2 T, counted as positive along the crystal's net spin moment.", "By Löwdin's projections in the DFT code, Au's d orbitals hold 9.63 electrons, and dxy + dx²−y² − (dxz + dyz)/2 − dz² is −0.05, with z along the axis of Vzz. These counts move charge from anions to cations, so they compare only between sites with like neighbours, and to about 0.03 electron. A positive imbalance makes Vzz more positive, but uneven p orbitals, which aren't counted, often outweigh it.", "The isomer shift is against a source in Pt, from the density at the nucleus by a straight line that is fitted to the measured shifts of 12 sites. It misses those by nearly a fifth of their range, so the shift isn't given as a value.", "The remaining notes are on the crystal's structure and ground state.", "The magnetic order is undecided, since the lowest states are too close to rank with confidence. DFT often gives a metal weak moments that the real one lacks, so this one's may not be real."]}, "run_times": {"this_property": ["r²SCAN single point with electric field gradients (6 atoms, 3,888 k-points, spin-polarised): 40 s on 16 vCPUs (Intel Xeon).", "r²SCAN single point with electric field gradients on a coarser k-mesh as a check (6 atoms, 2,112 k-points, spin-polarised): 3.2 min on 4 vCPUs (Intel Xeon).", "r²SCAN single point (6 atoms, 972 k-points, spin-polarised): 59 s on 4 vCPUs (AMD EPYC).", "Together these used 27 vCPU-minutes."]}}